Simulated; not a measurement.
{"formula": "Rb3AgCu2F9", "space_group": "P-3m1", "property": "magnetic ground state among collinear orders", "method": {"name": "r²SCAN", "program": "dft", "known_error": "On insulators without a U in our tests, it told rightly whether a magnet has a net moment or is an antiferromagnet in 124 of 135, missed measured ordered moments by 0.4 μB on average, and gave an order to 9 of 22 that really have none. Its competing phases and elements may have used any of our builds. Put on one zero, their energies agreed within 0.13 meV per atom in nine of ten, but about one magnetic run in fifty ended in another state."}, "notes": ["The moments are spins alone, and a site's is that within a sphere whose radius is about 0.4 of its atom's shortest bond.", "A label such as F1 counts that element's sites, in the structure's order."], "caution": "Some of these results are doubtful; see the notes after them.", "values": {"magnetic_order": "antiferromagnetic", "kind_of_order_is_decided_in_this_method": false, "net_moment_μB_per_formula_unit": 0.0, "site_moments_μB": {"Ag": [0.12, -0.12], "Cu": [0.86, -0.86], "F1": [0.09, -0.09, 0.0], "F2": [0.1, -0.1, 0.03, -0.03]}, "list_of_orders": [{"order": "spins opposed in 1/3 of the Cu–Cu pairs at 4.07 Å and 2/3 at 6.07 Å", "energy_meV_per_magnetic_atom": -4.0}, {"order": "spins opposed in none of the Cu–Cu pairs at 4.07 Å and all at 6.07 Å (no moment on Ag)", "energy_meV_per_magnetic_atom": -2.2}, {"order": "parallel spins (0.3 μB on Ag)", "energy_meV_per_magnetic_atom": 0}]}, "structure": {"cell": {"a": 5.883, "c": 7.288}, "sites": [["Rb", "1a", 0, 0, 0], ["Rb", "2d", "1/3", "2/3", 0.3408], ["Ag", "1b", 0, 0, 0.5], ["Cu", "2d", "1/3", "2/3", 0.8475], ["F", "3e", 0.5, 0, 0], ["F", "6i", 0.1786, 0.8214, 0.6907]], "relaxed_in": "r²SCAN", "starting_structure": "a calculated one from the Alexandria database"}, "ground_state": {"method": "r²SCAN", "program": "dft", "energy_above_hull_meV_per_atom": 18}, "notes_on_the_results": {"notes": ["By their coarse meshes of k-points, the list's energies can be several meV off.", "The magnetic order is undecided, since a last start reached a state below the one that is given, and no other orders were tried there. Spins are opposed in 2/3 of the Cu–Cu pairs at 4.06 Å and in 2/3 at 5.88 Å. The spins form alternating (102) layers, 3.0 Å apart. The pairs that F bridges at over 140° are Cu–F–Cu at 4.06 Å (180°), 2/3 opposed.", "This is the lowest state, but for one that is told of below, found from 13 collinear starts. The list's distances and energies, per Cu, are from rougher runs with fewer k-points, on the structure relaxed from parallel spins. The order that ends lowest has 2/3 of Cu–Cu at 4.07 Å and 2/3 at 6.07 Å opposed. With the two compared states relaxed and with the full k-points, this state lies 32 meV per Cu below parallel spins. The list leaves out further states, from +2.6 up.", "This order drops a symmetry axis through the Ag and Cu ions, whose partly filled d level can then take a filling of its orbitals that parallel spins may have missed. So its difference from parallel spins may not be a coupling of the spins, and the order is in doubt.", "Relaxed from bonds that are long and short in turn from ion to ion, which the starting structure's symmetry forbids, the crystal reaches a state with opposed spins that lies 33 meV per Cu below the state that is given, with a gap of about 0.3 eV. That shifts atoms by up to 0.23 Å, and the gain includes any tilts or other moves that come with it. So it would distort, and the values are the undistorted crystal's.", "In its magnetic order, a distortion strains the crystal by up to 1.1% and shifts atoms by up to 0.09 Å, which is averaged out in the structure that is given. Before that averaging, Cu has 6 F at 1.91 to 2.07 Å.", "Without a U, the gap in r²SCAN of a compound with moments on an open d shell can be several times too narrow."]}}